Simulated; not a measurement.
{"formula": "ZnP2O6", "space_group": "C2/c", "property": "pair of antisites", "of": {"defect": "O and P on each other's sites", "ends_as": "another defect, in which an exchanged atom lies far from the site that it was given", "charge": 0}, "method": {"name": "r²SCAN supercell, relaxed in a fixed cell", "program": "dft", "known_error": "It wasn't checked against measurement; in our tests larger cells changed it by up to 0.52 eV, and may change it by more where the two atoms aren't neighbours or leave their sites."}, "notes": ["Two nearby atoms of unlike elements, from among O and P, were exchanged in a supercell of 108 atoms that repeats every 10.2 Å, and all atoms were relaxed in the fixed cell.", "Only the neutral defect was calculated, though in a crystal with a gap a charged one may cost less.", "An element's sites are numbered in the order in which the structure lists them.", "The remaining notes are on the crystal's structure and ground state.", "The gap in r²SCAN is typically 20 to 30% too narrow, by our tests."], "caution": "Some of these results are doubtful; see the notes after them.", "values": {"energy_to_exchange_two_nearby_atoms_eV": 10.82}, "structure": {"cell": {"a": 9.752, "b": 8.874, "c": 4.982, "beta": 108.44}, "sites": [["Zn", "4e", 0, 0.117, 0.25], ["P", "8f", 0.2132, 0.4101, 0.241], ["O", "8f", 0.125, 0.0734, 0.6578], ["O", "8f", 0.148, 0.494, 0.4584], ["O", "8f", 0.1495, 0.2571, 0.191]], "relaxed_in": "r²SCAN", "starting_structure": "a measured one from the Crystallography Open Database"}, "ground_state": {"method": "r²SCAN", "program": "dft", "energy_above_hull_meV_per_atom": 0, "magnetic_order": "none"}, "notes_on_the_results": {"notes": ["Those differ slightly, which adds to the error of any difference between the runs, and can by itself fail a check.", "The cheapest pair that stays exchanged is O1–P (1.50 Å), whose exchange takes 10.82 eV.", "The exchanged P ends 1.2 Å and the exchanged O ends 1.1 Å from the site that it was given, so the energy is that of what the swap turns into, and not of a plain pair of antisites. The distances that shorten by 0.4 Å or more, to under 3.6 Å, are 1 O–P from 2.81 to 1.73 Å, 1 O–P from 3.06 to 1.76 Å, 1 P–P from 4.07 to 3.02 Å, 1 O–Zn from 3.34 to 2.73 Å, 1 O–P from 3.43 to 2.78 Å, 1 O–Zn from 3.66 to 3.09 Å and 21 more, which may include new bonds. In all, 4 O and 1 P move by 0.7 to 1.2 Å.", "The crystal's gap in r²SCAN is 5.71 eV, and the swap leaves 4.0 electrons in it, about 0.4 eV above the valence band, and 6.0 electrons in it, about 1.3 eV above the valence band, and 2.0 electrons in it, about 1.7 eV above the valence band, and 2.0 empty states in it, about 5.0 eV above the valence band. Further filled levels lie up to about 0.3 eV above the valence band.", "A learned potential (PET-OMat) gave DFT its first guesses, and found no other low minimum by pushing the atoms around this pair, leaving aside any in which it goes back. Also relaxed: O2–P (3.43 Å), 0.42 eV higher; O2–P (1.59 Å), 2.40 eV higher; O3–P (3.33 Å), 3.93 eV higher. O3–P (1.48 Å), O3–P (3.23 Å) and O3–P (3.10 Å) don't count, since on relaxing one of the two atoms goes back to its own site. But the exchange of O3–P (1.48 Å) then leaves another defect, with an atom of O 1.3 Å from the nearest O site. That takes only about 6.3 eV, on the relaxation's k-points and with no further check, so the crystal may disorder more easily than its swap suggests. Further pairs were relaxed only with that potential, which puts O2–P (3.82 Å) and O2–P (3.92 Å) higher, though it can misrank them. The relaxation kept any symmetry that the pair has, which may be all that stops its atoms from going back."]}, "run_times": {"this_property": ["The learned potential PET-OMat, relaxations of a supercell with an antisite pair, 2 runs (108 atoms): 2.4 min (3 defect positions) and 5.2 min (6 defect positions) on 16 vCPUs.", "r²SCAN relaxation in a fixed cell, 11 runs (108 atoms, 6 k-points): from 39 s (8 steps) to 3.4 min (spin-polarised, 19 steps) on 16 vCPUs (AMD EPYC), summing to 16 min.", "r²SCAN single point, 17 runs (108 atoms): from 32 s (6 k-points, spin-polarised) to 75 s (12 k-points, spin-polarised) on 16 vCPUs (AMD EPYC), summing to 12 min.", "r²SCAN single point, 2 runs (18 atoms): 12 s (36 k-points) and 23 s (72 k-points) on 4 vCPUs (AMD EPYC).", "r²SCAN single point (108 atoms, 6 k-points, spin-polarised): 2.1 min on 16 vCPUs (AMD EPYC).", "Together these used 10 vCPU-hours.", "Its runs, timed or not, include those on the perfect crystal."]}}